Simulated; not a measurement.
{"formula": "YGe2", "space_group": "Cmmm", "property": "lattice thermal conductivity", "of": {"temperature_K": 300}, "method": {"name": "the phonons' Boltzmann equation with three-phonon, four-phonon and isotope scattering but none by electrons, and wave-like tunnelling between branches, on forces from r²SCAN", "program": "The DFT code, phono3py 4.13 and FourPhonon 1.3, with our own scripts for the force constants", "known_error": "In our test on six metals, against the lattice's part in published calculations that have the electrons' scattering, three came within 15% and three were about 2 to 4 times too high, and four carbides and nitrides that we checked for their high values were 4 to 9 times too high."}, "notes": ["The conductivity is a mean over directions, for the perfect lattice as it is at 0 K, whether or not that survives to this temperature.", "The force constants were fitted to the forces in 118 randomly displaced supercells, without the long-range forces of Born charges, which need a gap.", "In r²SCAN the crystal has no gap, or one of under 0.1 eV. Heat that electrons carry, which is most of a good metal's, is left out, and so is their scattering of phonons. In our test, InAs, InSb and black phosphorus, whose calculated gaps are under 0.1 eV, came within 13% of their measured conductivities. Cu, TiC and θ-TaN came within 15% of the lattice's part in published calculations that have that scattering, but W was 4 times as high. Al was about 2 to 3.5 times as high as published even without it. TiN, HfN, TaC and NbC, which were checked for their high values, were 4 to 9 times as high as published lattice parts.", "The strongest bonds set the cubic forces' share, which says little of a loosely held atom.", "The carriers' medians are weighted by the heat that each mode carries, and that of the free path needn't be the product of the other two. These medians follow whichever modes still carry the heat, so more scattering can raise them.", "The carriers' speed along a direction is only its part that way, and the figures that name no direction are of the mean.", "Branches are counted from the lowest at each wavevector.", "The phonons' mesh has 726 wavevectors, and a listed mode's share of the heat is that of all its equivalent wavevectors together. The modes nearest Γ also stand for the longer waves that the mesh misses, so their shares, and those of the lowest frequencies, depend on the mesh.", "Tunnelling between branches is in the conductivity, and is left out of the shares of the heat and of the medians.", "The grains' walls are taken to scatter every phonon. The values by axis within one grain have the bulk crystal's tunnelling.", "An element's sites are numbered in the order in which the structure lists them.", "The heat capacity and the diffusivity too are the vibrations' alone.", "The supercells' electrons are smeared by 0.2 eV, which weakens any anomaly that comes from the Fermi surface.", "Wavevectors q are in the reciprocal axes of the conventional cell. After ≡ comes the shortest equivalent one."], "caution": "Some of these results are doubtful; see the notes after them.", "values": {"conductivity_W_per_m_K": 1.5, "conductivity_by_axis_W_per_m_K": {"a": 1.6, "b": 0.72, "c": 2.1}, "isotopically_pure_conductivity_W_per_m_K": 1.5, "conductivity_in_100_nm_grains_W_per_m_K": 1.3, "conductivity_by_axis_within_one_100_nm_grain_W_per_m_K": {"a": 1.5, "b": 0.61, "c": 1.9}, "frequency_below_which_heat_is_carried_in_100_nm_grains_cm-1": {"50%": 69, "90%": 147}, "percent_of_heat_by_the_lowest_three_branches_in_100_nm_grains": 34, "lattice_thermal_diffusivity_mm2_per_s": 0.8, "isochoric_heat_capacity_MJ_per_m3_K": 1.86, "heat_carriers": {"median_free_path_nm": 5.3, "median_speed_km_per_s": 2.0, "median_lifetime_ps": 2.5, "percent_of_heat_capacity_that_carries_half_the_heat": 2.6}, "heat_carriers_along_the_best_direction": {"median_speed_km_per_s": 1.7, "median_lifetime_ps": 2.5, "percent_of_heat_capacity_that_carries_half_the_heat": 1.7}, "heat_carriers_along_the_worst_direction": {"median_speed_km_per_s": 1.5, "median_lifetime_ps": 7.1, "percent_of_heat_capacity_that_carries_half_the_heat": 0.14}, "frequency_below_which_heat_is_carried_cm-1": {"50%": 62, "90%": 143}, "percent_of_heat_by_frequency_cm-1": {"0 to 20": 8, "20 to 40": 25, "40 to 60": 16, "60 to 80": 13, "80 to 100": 10, "100 to 120": 9, "120 to 140": 7, "140 to 160": 5, "160 to 180": 3, "over 180": 3}, "percent_of_heat_by_branch": {"1": 10, "2": 13, "3": 18, "4": 8, "5": 8, "6": 3, "7 to 36": 40}, "modes_that_carry_the_most_heat": [{"branch": 3, "at": "q = (0, 0, 1/11)", "equivalent_wavevectors": 2, "frequency_cm-1": 38, "speed_km_per_s": 4.7, "lifetime_ps": 17, "percent_of_heat": 3.4}, {"branch": 3, "at": "q = (0, 1/3, 1/11)", "equivalent_wavevectors": 4, "frequency_cm-1": 38, "speed_km_per_s": 4.3, "lifetime_ps": 9.6, "percent_of_heat": 2.6}, {"branch": 3, "at": "q = (0, 1/3, 0)", "equivalent_wavevectors": 2, "frequency_cm-1": 13, "speed_km_per_s": 3.8, "lifetime_ps": 60, "percent_of_heat": 2.5}, {"branch": 3, "at": "q = (1/11, 0, 0)", "equivalent_wavevectors": 2, "frequency_cm-1": 33, "speed_km_per_s": 4.0, "lifetime_ps": 15, "percent_of_heat": 2.0}, {"branch": 2, "at": "q = (1/11, 1/3, 1/11)", "equivalent_wavevectors": 8, "frequency_cm-1": 29, "speed_km_per_s": 2.4, "lifetime_ps": 13, "percent_of_heat": 1.8}, {"branch": 1, "at": "q = (0, 1/3, 1/11)", "equivalent_wavevectors": 4, "frequency_cm-1": 19, "speed_km_per_s": 2.3, "lifetime_ps": 18, "percent_of_heat": 1.4}, {"branch": 2, "at": "q = (1/11, 0, 1/11)", "equivalent_wavevectors": 4, "frequency_cm-1": 28, "speed_km_per_s": 2.5, "lifetime_ps": 18, "percent_of_heat": 1.3}, {"branch": 2, "at": "q = (1/11, 1/3, 0)", "equivalent_wavevectors": 4, "frequency_cm-1": 24, "speed_km_per_s": 3.0, "lifetime_ps": 8.7, "percent_of_heat": 1.1}], "heat_capacity_weighted_anharmonic_linewidth_percent_of_frequency": 4.5, "cubic_forces_at_classical_thermal_displacements_percent_of_harmonic": 21, "four_phonon_percent_of_heat_carrying_phonons_scattering": 11, "tunnelling_percent_of_conductivity": 19}, "structure": {"cell": {"a": 4.058, "b": 31.91, "c": 3.956}, "sites": [["Y", "4i", 0, 0.4298, 0], ["Y", "4j", 0, 0.3125, 0.5], ["Ge", "2a", 0, 0, 0], ["Ge", "2c", 0.5, 0, 0.5], ["Ge", "4i", 0, 0.1479, 0], ["Ge", "4i", 0, 0.2271, 0], ["Ge", "4j", 0, 0.0995, 0.5]], "relaxed_in": "r²SCAN", "starting_structure": "a calculated one from the Materials Cloud three-dimensional crystals database, as copied in the data set Massive Atomic Diversity"}, "ground_state": {"method": "r²SCAN", "program": "dft", "energy_above_hull_meV_per_atom": 75, "magnetic_order": "none"}, "notes_on_the_results": {"notes": ["The conductivity would be 13% higher without four-phonon scattering, and 2% lower in the relaxation-time approximation.", "Our own correction for the longest sound waves, which phono3py's mesh samples poorly, gives 7% of the conductivity.", "Tunnelling isn't calculated again for the mean values without four-phonon scattering, with one isotope of each element and in grains, but is held at 0.28 W/(m K).", "By the fitted force constants, the lowest optical mode at Γ is 39 cm⁻¹, moving the atoms mostly along c, with 65% of its kinetic energy on Ge (39% on Ge4 and 14% on Ge3) and 35% on Y (28% on Y2); and the lowest mode of the waves that double the cell, at the zone-boundary point q = (1, 0, 0) ≡ (0, 1, 0), is 12 cm⁻¹, moving the atoms mostly along c, with 63% of its kinetic energy on Ge (19% on Ge5 and 16% on Ge3) and 37% on Y (24% on Y1 and 13% on Y2). Under 40 cm⁻¹ the fit can be off by tens of cm⁻¹, and can hide a weak instability.", "At 300 K its phonons are strongly damped. Heat then also shifts their frequencies, which is left out, and can change the value by a third or more.", "A separate calculation of its harmonic spectrum, by frozen waves, found no imaginary mode at its own wavevectors.", "The remaining notes are on the crystal's structure and ground state.", "Another structure of this formula, one built by analogy with a form of TmGe₂, in space group Cmcm, lies 42 meV per atom below the crystal."]}, "run_times": {"this_property": ["Drawing of randomly displaced supercells: 1 s on 4 vCPUs (AMD EPYC).", "r²SCAN single point, 122 runs: from 24 s (36 atoms, 30 k-points) to 2.1 min (60 atoms, 36 k-points) on 16 vCPUs (AMD EPYC), summing to 2.2 h.", "phono3py and FourPhonon, phonon Boltzmann transport with three-phonon scattering and randomly sampled four-phonon processes, after a fit of force constants to given forces (12 atoms, 726 three-phonon q-points): 4.8 min on 16 vCPUs (AMD EPYC).", "Together these used 37 vCPU-hours."]}}